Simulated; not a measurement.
{"material": "amorphous Y₀.₆Ga₀.₄O₁.₅ on Si", "family": "amorphous insulators on silicon, germanium and other cubic channels", "design": {"channel": "Si", "host": "Y", "guest": "Ga", "share": 0.4, "nitrogen": 0}, "what": "one periodic stack of amorphous Y₀.₆Ga₀.₄O₁.₅ and Si(001), with two interfaces", "formula": "Ga19Y29O88Si88", "method": "A stack is periodic, with two abrupt interfaces on Si(001), and has no native oxide, interlayer, hydrogen or fixed charge. The insulator has just enough extra anions to take the electrons of the faces' cut bonds. The insulator was melted and quenched between the faces by the learned potential PET-MAD, with every mass set to 25 u, under restraints that keep the channel whole, its back bonds free of anions, the anions apart and the film unpolarised. Then r²SCAN relaxed it for up to about eight steps at one k-point, with the channel's inner planes held, and lined up the two sides by the potentials at their atoms. The insulator's edges are medians over 6 cells of the glass alone, which PET-MAD quenched and r²SCAN relaxed. They are from PBE0 with 1/ε∞ of exact exchange, in one snapshot of PET-MAD's zero-point and 300 K vibrations. The channel's edges are HSE06's at r²SCAN's lattice, with the valence edge raised as spin–orbit coupling raises r²SCAN's. The code is our DFT code, but for the channel's lattice and spin–orbit shift and the glass's ε∞, which are VASP's.", "check_against_measurements": {"summary": "This method failed its check, against internal photoemission from one group on 12 channels and photoemission from seven groups on silicon. Between channels, a change in the insulator's conduction edge over the channel's valence edge was 0.68 eV off (root mean square), where 0.5 was allowed and predicting no change gives 0.70. A change of insulator was 0.69 eV off for electrons, against 0.64, and 0.87 for holes, against 0.92. Without silica, both were about twice as far off as predicting no change. Against internal photoemission, the conduction edges of insulators other than silica lay 0.5 eV too low on silicon, on average, and 0.5 eV too high on germanium. Barriers for holes were 0.7 eV too high on average, and Al₂O₃'s and HfO₂'s on silicon 0.9 to 2.3 eV too high. Nine of the alloy channels weren't compared, SiGe among them. The channel's gap, which the barrier for electrons subtracts, is unchecked, as are the density, the permittivity and the bonds.", "properties": {}}, "caveats": ["The potential feels no long-range field, and it sets where the ions near the interface end up, and so the interface's dipole. Melting eight pairs again in r²SCAN moved their mean barriers by up to 0.7 eV, and the standard errors leave that out.", "A stack has a gap if r²SCAN gives it over 0.3 eV at its one k-point. The others are averaged in, and the mean is unsound if they are the majority.", "By our own rule, a cell is partly crystallised if its cations' strongest Bragg peak is over half a perfect crystal's. Glassy ones have 0.15 to 0.4 of it, and some lie between.", "The hybrid's gaps of these glasses can miss those of real films by about 2 eV either way. Silica's is 9.9 eV against a measured 8.9 (Afanas'ev and Stesmans, 2000)."], "against_photoemission": "This very pair wasn't compared. In the check's Y₂O₃ on Si, the insulator's conduction edge over the channel's valence edge is 0.13 eV below the median of 2 series of measurements (whose values span 0.4 eV), and the barrier for holes is 0.14 eV below the median of 2 series of measurements (whose values span 0.8 eV). This design may miss by another amount.", "this_stack": {"electron_barrier_ev": 1.222, "hole_barrier_ev": 3.142, "r2scan_gap_at_one_k_point_ev": 1.08}, "mean_of_all_stacks": {"electron_barrier_ev": 1.019, "hole_barrier_ev": 3.346, "percent_with_a_gap": 100.0}, "partly_crystallised": false, "strongest_bragg_peak_of_the_cations": 0.187, "mean_atom_of_the_channel_faces": {"bonds_to_insulator_anions": 2.0, "bonds_to_insulator_cations": 0.0, "bonds_along_the_face": 0.0, "share_with_under_four_bonds": 0.0}, "largest_force_left_ev_angstrom": 0.049, "quench_ps": 13.8, "structure_from_learned_potential": {"lattice_angstrom": [[10.88, 0.0, 0.0], [0.0, 10.88, 0.0], [0.0, 0.0, 32.204]], "sites_fractional": [["Si", 0.9799, 0.9855, 0.4224], ["Si", 0.2722, 0.2747, 0.4287], ["Si", 0.0254, 0.514, 0.4277], ["Si", 0.227, 0.7268, 0.4236], ["Si", 0.5287, 0.0213, 0.4222], ["Si", 0.7309, 0.236, 0.4204], ["Si", 0.4841, 0.4804, 0.4201], ["Si", 0.7731, 0.7717, 0.4287], ["Si", 0.1285, 0.3737, 0.3833], ["Si", 0.3734, 0.1261, 0.3843], ["Si", 0.1217, 0.8721, 0.3815], ["Si", 0.3732, 0.6257, 0.381], ["Si", 0.6216, 0.3726, 0.3776], ["Si", 0.8764, 0.1274, 0.3801], ["Si", 0.6295, 0.8709, 0.3824], ["Si", 0.8759, 0.6222, 0.3859], ["Si", 0.0025, 0.2528, 0.3391], ["Si", 0.25, 0.9994, 0.3403], ["Si", 0.9969, 0.7466, 0.3393], ["Si", 0.2496, 0.4989, 0.3385], ["Si", 0.4955, 0.2455, 0.3376], ["Si", 0.75, 0.9999, 0.3383], ["Si", 0.5003, 0.7507, 0.3393], ["Si", 0.7526, 0.5021, 0.3396], ["Si", 0.125, 0.125, 0.2956], ["Si", 0.375, 0.375, 0.2956], ["Si", 0.125, 0.625, 0.2956], ["Si", 0.375, 0.875, 0.2956], ["Si", 0.625, 0.125, 0.2956], ["Si", 0.875, 0.375, 0.2956], ["Si", 0.625, 0.625, 0.2956], ["Si", 0.875, 0.875, 0.2956], ["Si", 0.0, 0.0, 0.2534], ["Si", 0.25, 0.25, 0.2534], ["Si", 0.0, 0.5, 0.2534], ["Si", 0.25, 0.75, 0.2534], ["Si", 0.5, 0.0, 0.2534], ["Si", 0.75, 0.25, 0.2534], ["Si", 0.5, 0.5, 0.2534], ["Si", 0.75, 0.75, 0.2534], ["Si", 0.125, 0.375, 0.2111], ["Si", 0.375, 0.125, 0.2111], ["Si", 0.125, 0.875, 0.2111], ["Si", 0.375, 0.625, 0.2111], ["Si", 0.625, 0.375, 0.2111], ["Si", 0.875, 0.125, 0.2111], ["Si", 0.625, 0.875, 0.2111], ["Si", 0.875, 0.625, 0.2111], ["Si", 0.0, 0.25, 0.1689], ["Si", 0.25, 0.0, 0.1689], ["Si", 0.0, 0.75, 0.1689], ["Si", 0.25, 0.5, 0.1689], ["Si", 0.5, 0.25, 0.1689], ["Si", 0.75, 0.0, 0.1689], ["Si", 0.5, 0.75, 0.1689], ["Si", 0.75, 0.5, 0.1689], ["Si", 0.125, 0.125, 0.1267], ["Si", 0.375, 0.375, 0.1267], ["Si", 0.125, 0.625, 0.1267], ["Si", 0.375, 0.875, 0.1267], ["Si", 0.625, 0.125, 0.1267], ["Si", 0.875, 0.375, 0.1267], ["Si", 0.625, 0.625, 0.1267], ["Si", 0.875, 0.875, 0.1267], ["Si", 0.9934, 0.0039, 0.0826], ["Si", 0.2458, 0.2584, 0.0843], ["Si", 0.0008, 0.4944, 0.0847], ["Si", 0.2498, 0.7528, 0.0838], ["Si", 0.4982, 0.0004, 0.0838], ["Si", 0.7566, 0.2474, 0.0827], ["Si", 0.499, 0.4984, 0.0837], ["Si", 0.7507, 0.7515, 0.0841], ["Si", 0.124, 0.3794, 0.0381], ["Si", 0.3718, 0.1344, 0.0443], ["Si", 0.1207, 0.879, 0.0425], ["Si", 0.3723, 0.6243, 0.0411], ["Si", 0.6308, 0.3743, 0.0426], ["Si", 0.8759, 0.1267, 0.0341], ["Si", 0.6259, 0.8761, 0.0407], ["Si", 0.8776, 0.6205, 0.0445], ["Si", 0.0337, 0.2301, 0.9925], ["Si", 0.236, 0.0211, 0.0034], ["Si", 0.011, 0.7325, 0.0028], ["Si", 0.2259, 0.5308, 0.9962], ["Si", 0.5176, 0.2362, 0.0022], ["Si", 0.7202, 0.0183, 0.9937], ["Si", 0.5189, 0.7273, 0.0004], ["Si", 0.7342, 0.5213, 0.0012], ["O", 0.2679, 0.9122, 0.6513], ["O", 0.994, 0.4647, 0.474], ["O", 0.0063, 0.6021, 0.7943], ["O", 0.3189, 0.9532, 0.9686], ["O", 0.7304, 0.7626, 0.8874], ["O", 0.1264, 0.6228, 0.441], ["Ga", 0.6106, 0.3296, 0.6916], ["O", 0.3294, 0.0127, 0.7304], ["O", 0.0175, 0.3955, 0.8591], ["O", 0.0042, 0.2787, 0.9454], ["O", 0.1661, 0.6456, 0.8812], ["Y", 0.3468, 0.1224, 0.838], ["O", 0.6371, 0.1238, 0.4361], ["O", 0.347, 0.248, 0.7814], ["O", 0.7948, 0.7467, 0.5705], ["O", 0.5474, 0.6308, 0.565], ["O", 0.6062, 0.494, 0.6963], ["O", 0.4821, 0.7638, 0.9525], ["O", 0.5006, 0.9806, 0.4695], ["Y", 0.0668, 0.9932, 0.5268], ["O", 0.7372, 0.5154, 0.6084], ["Y", 0.6341, 0.0992, 0.5146], ["O", 0.6249, 0.6225, 0.9882], ["O", 0.3621, 0.8998, 0.886], ["O", 0.0301, 0.0477, 0.4636], ["O", 0.989, 0.141, 0.6808], ["O", 0.5975, 0.1115, 0.9875], ["O", 0.2024, 0.205, 0.702], ["O", 0.7248, 0.2354, 0.7166], ["Y", 0.9804, 0.9866, 0.8068], ["Ga", 0.2579, 0.3945, 0.7769], ["O", 0.2904, 0.4508, 0.8313], ["Ga", 0.3777, 0.612, 0.5678], ["O", 0.1585, 0.0485, 0.834], ["Y", 0.4717, 0.9106, 0.6937], ["Ga", 0.4459, 0.5051, 0.8393], ["O", 0.0926, 0.9165, 0.9192], ["Ga", 0.4665, 0.203, 0.6352], ["O", 0.4587, 0.6474, 0.869], ["O", 0.7515, 0.2204, 0.5585], ["Y", 0.3915, 0.8674, 0.5105], ["Ga", 0.7118, 0.5987, 0.5576], ["O", 0.4604, 0.244, 0.6924], ["O", 0.0764, 0.6633, 0.5956], ["Y", 0.6233, 0.6178, 0.9102], ["O", 0.7437, 0.4636, 0.5269], ["Y", 0.6564, 0.9105, 0.6035], ["O", 0.322, 0.7746, 0.5704], ["Y", 0.5612, 0.591, 0.6384], ["O", 0.4309, 0.7437, 0.7308], ["Y", 0.9164, 0.3226, 0.5198], ["O", 0.2635, 0.0032, 0.5326], ["Ga", 0.3474, 0.1802, 0.7296], ["O", 0.3263, 0.5157, 0.7468], ["O", 0.5176, 0.1197, 0.8892], ["O", 0.6399, 0.9563, 0.7296], ["Y", 0.091, 0.5998, 0.5257], ["O", 0.1373, 0.1206, 0.9816], ["O", 0.6703, 0.2402, 0.8143], ["O", 0.5032, 0.9902, 0.8154], ["O", 0.9736, 0.803, 0.842], ["O", 0.0935, 0.3509, 0.7663], ["O", 0.7823, 0.0098, 0.6413], ["Ga", 0.6286, 0.3969, 0.4924], ["O", 0.5927, 0.7562, 0.8017], ["Ga", 0.5583, 0.2739, 0.9096], ["O", 0.8738, 0.8835, 0.4357], ["Y", 0.5904, 0.6226, 0.7481], ["Ga", 0.7812, 0.253, 0.7698], ["O", 0.7389, 0.7401, 0.4773], ["O", 0.8256, 0.4053, 0.7897], ["O", 0.7836, 0.681, 0.7532], ["Y", 0.8674, 0.3846, 0.9061], ["Y", 0.8224, 0.0396, 0.7082], ["O", 0.5042, 0.0372, 0.6382], ["Y", 0.7079, 0.0898, 0.857], ["O", 0.9093, 0.0574, 0.8726], ["O", 0.7841, 0.9746, 0.5334], ["O", 0.9256, 0.772, 0.9653], ["O", 0.522, 0.975, 0.5556], ["Ga", 0.0601, 0.2955, 0.7047], ["O", 0.5731, 0.7841, 0.6483], ["Ga", 0.8337, 0.8232, 0.516], ["Y", 0.9604, 0.699, 0.7212], ["Y", 0.2253, 0.7179, 0.6373], ["O", 0.9839, 0.9086, 0.7337], ["O", 0.0162, 0.1733, 0.5509], ["O", 0.914, 0.7054, 0.6549], ["Y", 0.8925, 0.8702, 0.9088], ["O", 0.3651, 0.5798, 0.6253], ["O", 0.3527, 0.2049, 0.5936], ["Ga", 0.627, 0.9177, 0.7841], ["O", 0.8908, 0.1296, 0.7698], ["Ga", 0.6819, 0.4069, 0.8296], ["O", 0.2676, 0.4836, 0.9517], ["O", 0.7611, 0.5211, 0.8636], ["Ga", 0.1046, 0.6934, 0.8308], ["O", 0.014, 0.936, 0.5974], ["O", 0.871, 0.3147, 0.6263], ["O", 0.284, 0.7762, 0.4662], ["Ga", 0.9512, 0.7822, 0.6042], ["O", 0.5208, 0.2837, 0.5146], ["O", 0.7571, 0.2937, 0.4674], ["Y", 0.1985, 0.4248, 0.8907], ["O", 0.5918, 0.3183, 0.6318], ["O", 0.7264, 0.2535, 0.9008], ["O", 0.023, 0.4469, 0.6857], ["Ga", 0.7284, 0.3404, 0.5977], ["Ga", 0.989, 0.4335, 0.8029], ["O", 0.9911, 0.4629, 0.5591], ["O", 0.4828, 0.3019, 0.959], ["O", 0.5646, 0.4905, 0.7986], ["Y", 0.4112, 0.8056, 0.8287], ["Y", 0.3276, 0.3012, 0.5313], ["O", 0.7742, 0.4875, 0.9542], ["Y", 0.4906, 0.9647, 0.9329], ["O", 0.2846, 0.5043, 0.5374], ["O", 0.7298, 0.9699, 0.9458], ["O", 0.1336, 0.6525, 0.9849], ["Y", 0.9184, 0.1257, 0.6095], ["O", 0.2335, 0.2444, 0.4757], ["O", 0.5409, 0.4109, 0.8768], ["O", 0.3789, 0.3813, 0.4348], ["O", 0.5583, 0.5187, 0.4619], ["O", 0.2374, 0.7431, 0.7971], ["Y", 0.2343, 0.7869, 0.9244], ["Y", 0.9482, 0.5021, 0.6262], ["Y", 0.7967, 0.7089, 0.8221], ["Y", 0.1463, 0.9997, 0.6985], ["O", 0.1644, 0.7196, 0.7044], ["O", 0.2538, 0.2305, 0.8871], ["Y", 0.0972, 0.1047, 0.8975], ["Ga", 0.2781, 0.6754, 0.744], ["O", 0.7712, 0.9329, 0.8141], ["Y", 0.344, 0.9958, 0.5942], ["O", 0.9984, 0.7879, 0.519]]}, "structure_after_r2scan": {"lattice_angstrom": [[10.88, 0.0, 0.0], [0.0, 10.88, 0.0], [0.0, 0.0, 32.204]], "sites_fractional": [["Si", 0.9781, 0.9854, 0.4216], ["Si", 0.2722, 0.2741, 0.4274], ["Si", 0.0238, 0.512, 0.4261], ["Si", 0.2254, 0.7255, 0.4231], ["Si", 0.5283, 0.0197, 0.4205], ["Si", 0.7293, 0.2353, 0.4194], ["Si", 0.4847, 0.4787, 0.4195], ["Si", 0.7731, 0.7709, 0.4268], ["Si", 0.128, 0.3723, 0.3827], ["Si", 0.3728, 0.125, 0.384], ["Si", 0.1214, 0.8722, 0.3818], ["Si", 0.374, 0.6261, 0.3814], ["Si", 0.6216, 0.3726, 0.3769], ["Si", 0.8763, 0.1281, 0.3797], ["Si", 0.6289, 0.8699, 0.3815], ["Si", 0.8756, 0.621, 0.3853], ["Si", 0.0024, 0.2523, 0.3384], ["Si", 0.2493, 0.9986, 0.3399], ["Si", 0.9972, 0.7465, 0.339], ["Si", 0.2501, 0.4989, 0.3385], ["Si", 0.495, 0.2448, 0.3373], ["Si", 0.7498, 0.9999, 0.3379], ["Si", 0.4996, 0.7498, 0.3387], ["Si", 0.7523, 0.5018, 0.3389], ["Si", 0.125, 0.125, 0.2956], ["Si", 0.375, 0.375, 0.2956], ["Si", 0.125, 0.625, 0.2956], ["Si", 0.375, 0.875, 0.2956], ["Si", 0.625, 0.125, 0.2956], ["Si", 0.875, 0.375, 0.2956], ["Si", 0.625, 0.625, 0.2956], ["Si", 0.875, 0.875, 0.2956], ["Si", 0.0, 0.0, 0.2534], ["Si", 0.25, 0.25, 0.2534], ["Si", 0.0, 0.5, 0.2534], ["Si", 0.25, 0.75, 0.2534], ["Si", 0.5, 0.0, 0.2534], ["Si", 0.75, 0.25, 0.2534], ["Si", 0.5, 0.5, 0.2534], ["Si", 0.75, 0.75, 0.2534], ["Si", 0.125, 0.375, 0.2111], ["Si", 0.375, 0.125, 0.2111], ["Si", 0.125, 0.875, 0.2111], ["Si", 0.375, 0.625, 0.2111], ["Si", 0.625, 0.375, 0.2111], ["Si", 0.875, 0.125, 0.2111], ["Si", 0.625, 0.875, 0.2111], ["Si", 0.875, 0.625, 0.2111], ["Si", 0.0, 0.25, 0.1689], ["Si", 0.25, 0.0, 0.1689], ["Si", 0.0, 0.75, 0.1689], ["Si", 0.25, 0.5, 0.1689], ["Si", 0.5, 0.25, 0.1689], ["Si", 0.75, 0.0, 0.1689], ["Si", 0.5, 0.75, 0.1689], ["Si", 0.75, 0.5, 0.1689], ["Si", 0.125, 0.125, 0.1267], ["Si", 0.375, 0.375, 0.1267], ["Si", 0.125, 0.625, 0.1267], ["Si", 0.375, 0.875, 0.1267], ["Si", 0.625, 0.125, 0.1267], ["Si", 0.875, 0.375, 0.1267], ["Si", 0.625, 0.625, 0.1267], ["Si", 0.875, 0.875, 0.1267], ["Si", 0.9938, 0.0043, 0.0827], ["Si", 0.2462, 0.2582, 0.0843], ["Si", 0.0002, 0.4947, 0.0845], ["Si", 0.2497, 0.7529, 0.084], ["Si", 0.4989, 0.0003, 0.0837], ["Si", 0.7561, 0.2481, 0.0826], ["Si", 0.4988, 0.4992, 0.0836], ["Si", 0.7498, 0.7518, 0.0839], ["Si", 0.1252, 0.3804, 0.0378], ["Si", 0.3725, 0.1344, 0.0442], ["Si", 0.1216, 0.8794, 0.0427], ["Si", 0.3722, 0.6254, 0.0408], ["Si", 0.6307, 0.3757, 0.0423], ["Si", 0.8762, 0.1276, 0.0336], ["Si", 0.6259, 0.8769, 0.0396], ["Si", 0.8767, 0.6214, 0.0443], ["Si", 0.035, 0.2308, 0.9928], ["Si", 0.2364, 0.0214, 0.0036], ["Si", 0.0107, 0.7348, 0.0031], ["Si", 0.2255, 0.5334, 0.996], ["Si", 0.5176, 0.2374, 0.0022], ["Si", 0.7205, 0.0197, 0.9929], ["Si", 0.5186, 0.7276, 0.9996], ["Si", 0.7341, 0.5225, 0.0007], ["O", 0.2706, 0.9095, 0.6505], ["O", 0.9919, 0.4614, 0.4724], ["O", 0.0137, 0.6037, 0.7934], ["O", 0.3169, 0.9569, 0.9671], ["O", 0.7365, 0.7631, 0.886], ["O", 0.1252, 0.6201, 0.4394], ["Ga", 0.6168, 0.3276, 0.6904], ["O", 0.3399, 0.0075, 0.7297], ["O", 0.0216, 0.3975, 0.8587], ["O", 0.0077, 0.279, 0.9452], ["O", 0.1743, 0.6485, 0.8793], ["Y", 0.3511, 0.1212, 0.8393], ["O", 0.6362, 0.1223, 0.4344], ["O", 0.3542, 0.2444, 0.7818], ["O", 0.7993, 0.7411, 0.5691], ["O", 0.5484, 0.6237, 0.5651], ["O", 0.6116, 0.4919, 0.6958], ["O", 0.4793, 0.7645, 0.9518], ["O", 0.4999, 0.9769, 0.4678], ["Y", 0.0676, 0.9896, 0.5255], ["O", 0.739, 0.5149, 0.6096], ["Y", 0.6332, 0.0958, 0.5131], ["O", 0.6248, 0.6233, 0.9867], ["O", 0.3668, 0.9019, 0.8855], ["O", 0.0248, 0.0483, 0.4634], ["O", 0.9987, 0.1365, 0.6785], ["O", 0.5979, 0.1135, 0.9862], ["O", 0.2097, 0.1978, 0.7038], ["O", 0.7299, 0.2338, 0.7165], ["Y", 0.9847, 0.9918, 0.8076], ["Ga", 0.2658, 0.3919, 0.7773], ["O", 0.2985, 0.4471, 0.8317], ["Ga", 0.3784, 0.6088, 0.5674], ["O", 0.1628, 0.0489, 0.8348], ["Y", 0.4813, 0.9086, 0.6918], ["Ga", 0.4537, 0.5023, 0.8393], ["O", 0.0971, 0.9129, 0.9185], ["Ga", 0.4696, 0.2015, 0.6343], ["O", 0.4682, 0.6464, 0.868], ["O", 0.7507, 0.2127, 0.5571], ["Y", 0.3913, 0.8656, 0.5095], ["Ga", 0.7132, 0.5946, 0.5587], ["O", 0.4668, 0.2404, 0.6919], ["O", 0.0808, 0.6603, 0.5929], ["Y", 0.6304, 0.6179, 0.9099], ["O", 0.7385, 0.4528, 0.5301], ["Y", 0.6623, 0.9134, 0.601], ["O", 0.3251, 0.7722, 0.5695], ["Y", 0.562, 0.5915, 0.6387], ["O", 0.4384, 0.7363, 0.7255], ["Y", 0.9176, 0.3175, 0.5186], ["O", 0.2644, 0.0018, 0.532], ["Ga", 0.3576, 0.1753, 0.7301], ["O", 0.3348, 0.5141, 0.7478], ["O", 0.5192, 0.1215, 0.8897], ["O", 0.6466, 0.9551, 0.7288], ["Y", 0.0918, 0.5968, 0.5234], ["O", 0.1372, 0.1199, 0.9813], ["O", 0.6863, 0.2386, 0.8153], ["O", 0.5094, 0.9915, 0.816], ["O", 0.9794, 0.8051, 0.8403], ["O", 0.1012, 0.3531, 0.7661], ["O", 0.7864, 0.0105, 0.6407], ["Ga", 0.6273, 0.3922, 0.4925], ["O", 0.5977, 0.7586, 0.8001], ["Ga", 0.5621, 0.2749, 0.9106], ["O", 0.872, 0.8835, 0.4351], ["Y", 0.5963, 0.6204, 0.7478], ["Ga", 0.7917, 0.2528, 0.7692], ["O", 0.7386, 0.7354, 0.4751], ["O", 0.8333, 0.4072, 0.7882], ["O", 0.7891, 0.6805, 0.7527], ["Y", 0.8711, 0.3834, 0.9064], ["Y", 0.829, 0.0389, 0.7073], ["O", 0.5083, 0.0357, 0.6364], ["Y", 0.7111, 0.0884, 0.8593], ["O", 0.9147, 0.0586, 0.8729], ["O", 0.7794, 0.9668, 0.5322], ["O", 0.9248, 0.7749, 0.9656], ["O", 0.5218, 0.9729, 0.5541], ["Ga", 0.0689, 0.2892, 0.7037], ["O", 0.5798, 0.7851, 0.6452], ["Ga", 0.8339, 0.8183, 0.5139], ["Y", 0.9651, 0.7023, 0.721], ["Y", 0.2255, 0.7154, 0.6369], ["O", 0.9874, 0.9075, 0.7328], ["O", 0.0186, 0.1699, 0.55], ["O", 0.9256, 0.7033, 0.6539], ["Y", 0.8969, 0.8707, 0.9089], ["O", 0.366, 0.5785, 0.6249], ["O", 0.3531, 0.2024, 0.5934], ["Ga", 0.632, 0.9212, 0.7836], ["O", 0.9054, 0.1335, 0.7669], ["Ga", 0.691, 0.4071, 0.8288], ["O", 0.268, 0.4923, 0.9505], ["O", 0.7683, 0.5223, 0.8627], ["Ga", 0.112, 0.6969, 0.8293], ["O", 0.0135, 0.9318, 0.5946], ["O", 0.8722, 0.3129, 0.6232], ["O", 0.2788, 0.7736, 0.4666], ["Ga", 0.9551, 0.777, 0.6021], ["O", 0.5181, 0.2788, 0.5137], ["O", 0.7557, 0.2917, 0.4666], ["Y", 0.2023, 0.4252, 0.8905], ["O", 0.5953, 0.3161, 0.6305], ["O", 0.7301, 0.2516, 0.9027], ["O", 0.0323, 0.4363, 0.6824], ["Ga", 0.7292, 0.3394, 0.5947], ["Ga", 0.9962, 0.4355, 0.8025], ["O", 0.9905, 0.4606, 0.5571], ["O", 0.4824, 0.3043, 0.959], ["O", 0.5712, 0.4876, 0.7981], ["Y", 0.4177, 0.8058, 0.8294], ["Y", 0.3258, 0.2975, 0.5308], ["O", 0.776, 0.4892, 0.9534], ["Y", 0.4916, 0.9669, 0.9341], ["O", 0.2847, 0.5011, 0.5371], ["O", 0.7306, 0.9726, 0.9445], ["O", 0.1314, 0.6535, 0.9844], ["Y", 0.9247, 0.124, 0.6093], ["O", 0.2326, 0.2445, 0.4746], ["O", 0.5493, 0.4096, 0.8765], ["O", 0.3785, 0.3807, 0.4334], ["O", 0.5591, 0.5143, 0.4617], ["O", 0.2473, 0.7437, 0.7957], ["Y", 0.2409, 0.7845, 0.9248], ["Y", 0.952, 0.4978, 0.6248], ["Y", 0.8023, 0.711, 0.8214], ["Y", 0.1542, 0.9946, 0.6993], ["O", 0.1695, 0.7181, 0.7043], ["O", 0.2571, 0.2309, 0.8874], ["Y", 0.1028, 0.1033, 0.899], ["Ga", 0.2865, 0.6734, 0.7428], ["O", 0.7761, 0.9389, 0.8134], ["Y", 0.3461, 0.9932, 0.5932], ["O", 0.9987, 0.7845, 0.5163]]}, "definitions": "The barrier for holes is the channel's valence edge less the insulator's, and that for electrons is the insulator's conduction edge less the channel's. By our own rule, the glass's valence edge passes over one filled level for every 20 anions, which in oxides usually puts it 0.2 to 0.7 eV under the highest, and with nitrogen can put it further. Its conduction edge passes over up to as many empty levels that are spread over fewer than ten atoms.", "run_times": ["r²SCAN and HSE06 on the channel's crystal in our DFT code (8 atoms): 26 s on 16 vCPUs (Intel Xeon).", "melt, quench and vibrations of the glass with PET-MAD, 6 runs (105 atoms): 2,072 to 2,583 s each on 4 vCPUs (AMD EPYC).", "r²SCAN relaxation of the glass in our DFT code, 6 runs (105 atoms): 153 to 570 s each on 16 vCPUs (AMD EPYC, Intel Xeon).", "levels of the glass in our DFT code, once with HSE06 and twice with dielectric-dependent PBE0, 6 runs (105 atoms): 259 to 563 s each on 16 vCPUs (AMD EPYC, Intel Xeon).", "melt and quench of the insulator on the channel with PET-MAD, 10 runs (224 atoms): 663 to 2,727 s each on 16 vCPUs (AMD EPYC, Intel Xeon).", "r²SCAN relaxation of the stack in our DFT code, 10 runs (224 atoms): 128 to 267 s each on 16 vCPUs (AMD EPYC, Intel Xeon)."]}